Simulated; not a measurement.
{"formula": "NiPt5Ag2", "space_group": "I4/mmm", "property": "plasma frequency and Fermi velocity", "method": {"name": "r²SCAN", "program": "The DFT code and BoltzTraP2 26.3.1", "known_error": "In our tests on 28 metals, its plasma frequencies missed the measured ones by 13% in the median and were mostly too high, most of all in the magnets Fe and FeSn, at 1.7 and 2.6 times the measured."}, "notes": ["BoltzTraP2 interpolated the bands from 7560 irreducible k-points. The sums over the Fermi surface are at 300 K, without spin–orbit coupling. The plasma frequency is Drude's, unscreened. All electrons are taken to have one mean free path λ, which isn't calculated. Correlations that make electrons heavier are left out.", "These are the figures of the magnetic order that is given, and can change much with that order.", "The remaining notes are on the crystal's structure and ground state.", "r²SCAN can give a metal moments that are too large, or that the real one lacks, and can choose the wrong order."], "values": {"plasma_frequency_eV": 4.73, "rms_fermi_velocity_1e5_m_per_s": 4.1, "resistivity_times_mean_free_path_1e-16_ohm_m2": 11.8, "lowest_plasma_frequency_eV": 3.5, "highest_plasma_frequency_eV": 5.23, "resistivity_times_mean_free_path_along_best_axis_1e-16_ohm_m2": 9.44, "resistivity_times_mean_free_path_along_worst_axis_1e-16_ohm_m2": 23.2, "spin_polarisation_of_current_percent": 8}, "structure": {"cell": {"a": 3.901, "c": 16.03}, "sites": [["Ni", "2a", 0, 0, 0], ["Pt", "2b", 0, 0, 0.5], ["Pt", "8g", 0, 0.5, 0.1164], ["Ag", "4e", 0, 0, 0.2502]], "relaxed_in": "r²SCAN", "starting_structure": "a calculated one from the Alexandria database"}, "ground_state": {"method": "r²SCAN", "program": "dft", "energy_above_hull_meV_per_atom": 57, "magnetic_order": "ferromagnetic"}, "notes_on_the_results": {"notes": ["The plasma frequency is 5.23 eV in the ab plane and 3.50 along c, with a root mean square of 4.73.", "The resistivity times λ is 9.44 × 10⁻¹⁶ Ω m² in the ab plane and 23.2 along c, with a harmonic mean of 11.8.", "The mean plasma frequency is 3.47 eV for the majority spin and 3.21 eV for the minority spin, which add in squares. In these sums the two spins have 0.37 and 0.41 states per eV and atom, with root-mean-square velocities of 4.35 and 3.85 × 10⁵ m/s. With one relaxation time, the current's spin polarisation is 8%, in favour of the majority spin."]}, "run_times": {"this_property": ["r²SCAN single point with band energies, 32 runs (8 atoms, 784 k-points, spin-polarised): from 15 s (bands at 65 k-points) to 40 s (bands at 504 k-points) on 16 vCPUs (AMD EPYC), summing to 14 min.", "BoltzTraP2, band interpolation and Boltzmann transport, 5 runs (8 atoms): from 11 s (17 bands, 65 irreducible k-points) to 67 s (17 bands, 2,669 irreducible k-points) on 4 vCPUs (Intel Xeon), summing to 2.3 min.", "BoltzTraP2, band interpolation and Boltzmann transport (8 atoms, 17 bands, 7,560 irreducible k-points): 7.1 min on 32 vCPUs (AMD EPYC).", "Together these used 7.6 vCPU-hours."]}}